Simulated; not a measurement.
{"formula": "BaLa2S4", "space_group": "Pnma", "property": "electric field gradients and quadrupole couplings", "method": {"name": "r²SCAN+rVV10", "program": "dft", "known_error": "In our tests on 74 crystals, 83 quadrupole couplings of various elements lay typically 10% from the measured ones, and within 25% four times in five, though small ones can be far off."}, "notes": ["The gradients are for atoms at rest. Vzz is the tensor's principal value of largest size. A coupling is the size of eQVzz/h, for the isotope's tabulated quadrupole moment Q (Stone, IAEA, INDC(NDS)-0833, 2021). A site's number counts its element's sites in the structure's order.", "The remaining notes are on the crystal's structure and ground state.", "The gap in r²SCAN+rVV10 is typically 20 to 30% too narrow, by our tests."], "caution": "Some of these results are doubtful; see the notes after them.", "values": {"sites": {"Ba": {"Vzz_1e21_V_per_m2": 4.03, "asymmetry": 0.81, "isotope": "137Ba", "quadrupole_coupling_size_MHz": 23.0, "highest_NQR_line_MHz": 12.7}, "La1": {"Vzz_1e21_V_per_m2": 8.4, "asymmetry": 0.91, "Vzz_axis": "at 75° to its shortest bond (to S)", "isotope": "139La", "quadrupole_coupling_size_MHz": 41.8, "highest_NQR_line_MHz": 8.17}, "La2": {"Vzz_1e21_V_per_m2": 3.94, "asymmetry": 0.78, "Vzz_axis": "at 89° to its shortest bond (to S)", "isotope": "139La", "quadrupole_coupling_size_MHz": 19.6, "highest_NQR_line_MHz": 3.93}, "S1": {"Vzz_1e21_V_per_m2": -2.96, "asymmetry": 0.66, "isotope": "33S", "quadrupole_coupling_size_MHz": 4.97, "highest_NQR_line_MHz": 2.66}, "S2": {"Vzz_1e21_V_per_m2": -0.88, "asymmetry": 0.45, "isotope": "33S", "quadrupole_coupling_size_MHz": 1.47, "highest_NQR_line_MHz": 0.761}, "S3": {"Vzz_1e21_V_per_m2": -2.67, "asymmetry": 0.09, "isotope": "33S", "quadrupole_coupling_size_MHz": 4.47, "highest_NQR_line_MHz": 2.24}, "S4": {"Vzz_1e21_V_per_m2": -2.11, "asymmetry": 0.72, "isotope": "33S", "quadrupole_coupling_size_MHz": 3.54, "highest_NQR_line_MHz": 1.92}}}, "structure": {"cell": {"a": 11.976, "b": 4.318, "c": 14.998}, "sites": [["Ba", "4c", 0.236, 0.25, 0.1559], ["La", "4c", 0.3951, 0.25, 0.3995], ["La", "4c", 0.4379, 0.25, 0.8888], ["S", "4c", -0.0037, 0.25, 0.2815], ["S", "4c", 0.1503, 0.25, 0.5085], ["S", "4c", 0.2253, 0.25, 0.8116], ["S", "4c", 0.4406, 0.25, 0.5855]], "relaxed_in": "r²SCAN+rVV10", "starting_structure": "a calculated one from the Alexandria database"}, "ground_state": {"method": "r²SCAN+rVV10", "program": "dft", "energy_above_hull_meV_per_atom": 0, "magnetic_order": "none"}, "notes_on_the_results": {"notes": ["Where the asymmetry is near 1, Vzz's sign and axis say little."]}, "run_times": {"this_property": ["r²SCAN+rVV10 single point with electric field gradients (28 atoms, 60 k-points): 16 s on 16 vCPUs (AMD EPYC)."]}}